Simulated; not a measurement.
{"formula": "La3NiPt3", "space_group": "Imm2", "property": "electric field gradients and quadrupole couplings", "method": {"name": "r²SCAN", "program": "our DFT code", "known_error": "These runs use's own PAW data, which differ from the ground state's."}, "notes": ["The gradients are for atoms at rest. Vzz is the tensor's principal value of largest size. A coupling is the size of eQVzz/h, for the isotope's tabulated quadrupole moment Q (Stone, IAEA, INDC(NDS)-0833, 2021). A site's number counts its element's sites in the structure's order.", "Spin–orbit coupling is left out, which can move the gradients at and beside Pt. In our tests it moved some heavy elements' by next to nothing, and Bi's in Bi₂Se₃ by over half.", "At La1, La2, La3 and Ni, a coarser mesh of k-points may change the gradient by up to a quarter, or by 0.04 × 10²¹ V/m² where it is small."], "caution": "Some of these results are doubtful; see the notes after them.", "structure": {"cell": {"a": 4.086, "b": 4.326, "c": 18.67}, "sites": [["La", "2a", 0, 0, 0], ["La", "2a", 0, 0, 0.3638], ["La", "2b", 0, 0.5, 0.1817], ["Ni", "2b", 0, 0.5, 0.6089], ["Pt", "2a", 0, 0, 0.5366], ["Pt", "2a", 0, 0, 0.8371], ["Pt", "2b", 0, 0.5, 0.7386]], "relaxed_in": "r²SCAN", "starting_structure": "a calculated one from the Alexandria database"}, "values": {"sites": {"La1": {"Vzz_1e21_V_per_m2": -4.79, "asymmetry": 0.82, "isotope": "139La", "quadrupole_coupling_size_MHz": 23.8, "highest_NQR_line_MHz": 4.74}, "La2": {"Vzz_1e21_V_per_m2": -4.81, "asymmetry": 0.66, "isotope": "139La", "quadrupole_coupling_size_MHz": 24.0, "highest_NQR_line_MHz": 4.9}, "La3": {"Vzz_1e21_V_per_m2": 6.9, "asymmetry": 0.99, "isotope": "139La", "quadrupole_coupling_size_MHz": 34.3, "highest_NQR_line_MHz": 6.58}, "Ni": {"Vzz_1e21_V_per_m2": 3.97, "asymmetry": 0.96, "isotope": "61Ni", "quadrupole_coupling_size_MHz": 15.5, "highest_NQR_line_MHz": 8.89}, "Pt1": {"Vzz_1e21_V_per_m2": 20.8, "asymmetry": 0.23, "Vzz_axis": "along a"}, "Pt2": {"Vzz_1e21_V_per_m2": 21.5, "asymmetry": 0.4, "Vzz_axis": "along a"}, "Pt3": {"Vzz_1e21_V_per_m2": 22.9, "asymmetry": 0.35, "Vzz_axis": "along a"}}}, "ground_state": {"method": "r²SCAN", "program": "our DFT code", "energy_above_hull_meV_per_atom": 66, "magnetic_order": "none"}, "notes_on_the_results": {"notes": ["By Löwdin's projections in our DFT code, Pt1's d orbitals hold 9.04 electrons, and dxy + dx²−y² − (dxz + dyz)/2 − dz² is −0.04, with z along the axis of Vzz; Pt2's d orbitals hold 9.02 electrons, and dxy + dx²−y² − (dxz + dyz)/2 − dz² is −0.02, with z along the axis of Vzz; Pt3's d orbitals hold 9.06 electrons, and dxy + dx²−y² − (dxz + dyz)/2 − dz² is −0.02, with z along the axis of Vzz. These counts move charge from anions to cations, so they compare only between sites with like neighbours, and to about 0.03 electron. A positive imbalance makes Vzz more positive, but uneven p orbitals, which aren't counted, often outweigh it.", "The gradient at Pt1, Pt2 and Pt3 is what is left of large parts that cancel.", "The gradient at Ni is less sure than the known error says. In our repeats of gradients over 0.3 × 10²¹ V/m² that passed our other checks, our DFT code's and VASP's sizes differed by over a quarter at 17 of 48 sites of Ni, against 4% of the sites of most other elements.", "We haven't compared a gradient at Pt1, Pt2 and Pt3 with measurement, so the known error doesn't cover it.", "Where the asymmetry is near 1, Vzz's sign and axis say little."]}, "run_times": {"this_property": ["Our DFT code, r²SCAN single point with electric field gradients (7 atoms, 2,352 k-points): 41 s on 16 vCPUs (Intel Xeon).", "Our DFT code, r²SCAN single point with electric field gradients on a coarser k-mesh as a check (7 atoms, 1,296 k-points): 60 s on 4 vCPUs (Intel Xeon).", "Our DFT code, r²SCAN single point (7 atoms, 560 k-points): 50 s on 4 vCPUs (AMD EPYC).", "Together these used 18 vCPU-minutes."]}}